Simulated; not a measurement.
{"formula": "Cs2Hg3F8", "space_group": "C2/m", "property": "Bader charges", "method": {"name": "r²SCAN, with Bader's analysis of the density", "program": "our DFT code", "known_error": "In our tests on over 100 crystals, our DFT code's and VASP's mean charges of an element differed by 0.01 e in the median, and by about 0.3 e at most, in perchlorates, where our DFT code's match a calculation with all the electrons."}, "notes": ["A Bader charge is not an oxidation state: in a salt it's usually smaller, and in an alloy it also counts how the atoms share the space.", "Our own script averages the atoms' charges, and gives any maximum of the density on a bond between two like atoms of a non-metal or metalloid to those atoms.", "The values leave out spin–orbit coupling.", "The remaining notes are on the crystal's structure and ground state.", "The gap of a halide in r²SCAN is typically 25 to 35% too narrow, by our tests.", "With spin–orbit coupling a gap in r²SCAN is usually too narrow, so it needn't be nearer the real one than the gap without."], "values": {"mean_charges_e": {"Cs": 0.94, "Hg": 1.3, "F": -0.72}, "mean_basin_volumes_Å3": {"Cs": 37.2, "Hg": 19.5, "F": 16.5}}, "structure": {"cell": {"a": 13.706, "b": 7.27, "c": 6.132, "beta": 109.76}, "sites": [["Cs", "4i", 0.281, 0, 0.828], ["Hg", "2a", 0, 0, 0], ["Hg", "4h", 0, 0.2567, 0.5], ["F", "4i", 0.089, 0, 0.408], ["F", "4i", 0.3923, 0, 0.4919], ["F", "8j", 0.0942, 0.2105, 0.881]], "relaxed_in": "r²SCAN", "starting_structure": "a calculated one from the Alexandria database"}, "ground_state": {"method": "r²SCAN", "program": "our DFT code", "energy_above_hull_meV_per_atom": 51, "magnetic_order": "none"}, "notes_on_the_results": {"notes": ["The basins leave out 8% of the cell, where the density is under 0.001 electrons per bohr³."]}, "run_times": {"this_property": ["Our DFT code, r²SCAN single point with Bader charges (13 atoms, 135 k-points): 34 s on 4 vCPUs (Intel Xeon)."]}}